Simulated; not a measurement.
{"formula": "Sr2PdZn4Ga3", "space_group": "P-4m2", "property": "orbital make-up of the electronic states", "method": {"name": "r²SCAN, with Löwdin's projections of the states", "program": "our DFT code", "known_error": "In our tests on 61 crystals, our DFT code and VASP agreed within 0.05 eV on a centre and 1 point on a share nine times in ten, but another choice of orbitals often changes a share by 10 to 60% of itself, and typically moves a centre by 0.1 eV, or by 0.3 for an early metal's d and 0.7 for a metal's p."}, "notes": ["Our DFT code projects the states on free atoms' orbitals, made orthogonal by Löwdin's method, and our own script averages over energy, so counts and shares are approximate.", "A shell's centre is the mean energy of the middle 80% of its filled states, over all its element's atoms, and its marks are the means around their 10% and 90% points. Its count includes its share of the bonds, so a formally empty shell has one too.", "In our tests against measurement (in arXiv:1505.05245 and arXiv:2007.11150), r²SCAN put the d states of Zn and Cd 1.6 to 3.2 eV too high.", "Energies are from the Fermi level, and states are counted down to −12 eV, or −17 for Zn 3d, Ga 4s and Ga 4p. A shell may have gaps between its marks, so its centre is a mean and needn't be a level. Weight in a distant band can pull a mark far out, and the centre too.", "Densities of states are of both spins, and are converged to about 5%, except beside narrow peaks and in dips. Those at the Fermi level are averaged over about 0.1 eV, so beside a steep edge they take in its tail.", "The rest of the states lies in shells that aren't named, such as most elements' outer s, or in no orbital, as between the atoms. Most metals' empty p shells aren't projected on, so their neighbours' counts and shares take in part of that weight.", "The empty d shell of Sr is projected on for the shares, and not for the counts.", "The d shell of Sr is wide enough to take in part of the neighbours' states, so its weight at the Fermi level can be too high."], "structure": {"cell": {"a": 4.356, "c": 10.561}, "sites": [["Sr", "2g", 0, 0.5, 0.2477], ["Pd", "1a", 0, 0, 0], ["Zn", "1c", 0.5, 0.5, 0.5], ["Zn", "1d", 0, 0, 0.5], ["Zn", "2g", 0, 0.5, 0.8744], ["Ga", "1b", 0.5, 0.5, 0], ["Ga", "2g", 0, 0.5, 0.632]], "relaxed_in": "r²SCAN", "starting_structure": "a calculated one from the Alexandria database"}, "values": {"filled_shells": {"Pd 4d": {"electrons_per_atom": 9.5, "centre_eV": -2.91, "lower_mark_eV": -4.3, "upper_mark_eV": -1.8}, "Zn 3d": {"electrons_per_atom": 10.0, "centre_eV": -7.4, "lower_mark_eV": -7.7, "upper_mark_eV": -7.1}, "Ga 4s": {"electrons_per_atom": 1.6, "centre_eV": -6.26, "lower_mark_eV": -8.6, "upper_mark_eV": -2.0}, "Ga 4p": {"electrons_per_atom": 3.2, "centre_eV": -2.26, "lower_mark_eV": -5.9, "upper_mark_eV": -0.4}}, "states_at_the_fermi_level_per_eV_per_atom": 0.36, "mean_states_per_eV_per_atom_in_ranges_from_the_fermi_level": {"−1.5 to 0 eV": 0.45, "−0.3 to 0 eV": 0.36, "0 to 0.3 eV": 0.35, "0 to 1.5 eV": 0.33}, "shares_at_the_fermi_level_percent": {"Ga 4p": 49, "Sr 4d": 24, "Pd 4d": 6, "Ga 4s": 3, "Zn 3d": 1, "the rest": 16}, "states_at_the_fermi_level_per_eV_per_atom_of_its_element": {"Sr 4d": 0.44, "Pd 4d": 0.23, "Zn 3d": 0.013, "Ga 4s": 0.039, "Ga 4p": 0.58}}, "ground_state": {"method": "r²SCAN", "program": "our DFT code", "energy_above_hull_meV_per_atom": 44, "magnetic_order": "none"}, "notes_on_the_results": {"notes": ["Within 1.5 eV of the Fermi level the density of states, per eV and atom and averaged over about 0.1 eV, is highest (0.51) at −1.20 eV. Within 1.5 eV of the Fermi level it is lowest (0.26) at +1.45 eV."]}, "run_times": {"this_property": ["Our DFT code, r²SCAN single point with density of states, 2 runs (10 atoms, 256 k-points, 1,575-point k-mesh for the density of states): 26 to 29 s each on 16 vCPUs (AMD EPYC).", "Of these, the runs added for the analysis of the shells (methods run: r²SCAN) used 6.9 vCPU-minutes.", "Of these, the runs added for the analysis of the Fermi level (methods run: r²SCAN) used 7.7 vCPU-minutes.", "A calculation may also rest on runs that weren't added for it."]}}